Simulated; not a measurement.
{"formula": "ZrInSn2", "space_group": "P4/mmm", "property": "optical response and colour of a metal", "method": {"name": "r²SCAN", "program": "dft", "known_error": "In our tests on 21 metals, its reflectance near 633 nm missed the measured one by 4 percentage points in the median, but by 19 to 28 in copper, TiN and AuAl₂, and in an earlier test by 38 in VN."}, "notes": ["The spectrum is that of independent particles, without local fields or spin–orbit coupling. The free electrons' damping isn't calculated, but taken as 0.1 eV. The transitions between bands are smeared by 0.1 eV, and their lifetimes, which would smooth peaks and dips, are left out.", "A reflectance is a flat surface's at normal incidence, and the colour is that of its mirror reflection in daylight. They and ε are means over polarisations. The film is free-standing and has that mean ε, and the sunlight is AM1.5G. The sphere is far smaller than the wavelength, and a value for a range is a mean over photon energy. The dip is the lowest clear local minimum from 390 to 750 nm, and its place is only rough.", "The lowest plasmon is taken as the first energy at which ε₁ rises through zero with an ε₂ under 2, or under 5 if that zero is sharp. The strongest peak of energy loss can lie far higher. Over 8 eV ε₁ often grazes zero, so the plasmon can be many eV wide, and another zero could have counted. Its energy hasn't been tested against measurement.", "The remaining notes are on the crystal's structure and ground state.", "r²SCAN puts grey tin, the reference for Sn, about 0.1 eV per atom too far below white tin, the metal (against the real difference in Mehl et al., arXiv:2010.07168). So a metal's formation energy can be about 0.1 eV too high for each Sn atom, as our fit to measured intermetallics also finds, with a wide scatter. That changes its energy above the hull only where elemental Sn is a competing phase."], "structure": {"cell": {"a": 3.916, "c": 6.188}, "sites": [["Zr", "1a", 0, 0, 0], ["In", "1b", 0, 0, 0.5], ["Sn", "2h", 0.5, 0.5, 0.2398]], "relaxed_in": "r²SCAN", "starting_structure": "a calculated one from the Alexandria database"}, "values": {"unscreened_plasma_energy_of_free_electrons_eV": 5.08, "least_unscreened_plasma_energy_over_polarisations_eV": 4.94, "polarisation_of_plasmon_and_onset": "none, as they are those of the mean ε", "lowest_plasmon_eV": 14.13, "interband_onset_eV": null, "reflectance_percent": {"450 nm": 57, "550 nm": 65, "633 nm": 68, "650 nm": 68}, "permittivity_at_633_nm": {"ε1": -12, "ε2": 30}, "dip_in_reflectance": {"wavelength_nm": 420, "reflectance_percent": 53}, "interband_ε2": {"0.5 eV": 70, "0.75 eV": 47, "1 eV": 36, "1.25 eV": 37, "1.5 eV": 44, "2 eV": 28, "3 eV": 17, "5 eV": 8.9}, "plasmonic_quality_−ε1/ε2_at_633_nm": 0.39, "colour_CIELAB": {"L*": 84, "a*": 0, "b*": 7, "C*": 7}, "sunlight_absorbed_by_an_opaque_piece_percent": 35, "daylight_through_a_10_nm_film_percent": 17, "width_of_hyperbolic_range_eV": 0.0, "absorption_of_a_small_sphere_in_water_um2_per_um3": {"400 to 700 nm": 13, "700 to 1350 nm": 3.6}, "mean_interband_ε2_from_800_to_2500_nm": 44}, "ground_state": {"method": "r²SCAN", "program": "dft", "energy_above_hull_meV_per_atom": 103, "magnetic_order": "none"}, "notes_on_the_results": {"notes": ["The free electrons' plasma energy is 5.08 eV (4.9 across c and 5.4 along c). The mean ε₁ first rises through zero at 1.15 eV, but with an ε₂ of 38 that is too damped to count as a plasmon. The lowest zero that is sharp, or has little loss, is the plasmon at 14.13 eV.", "The mean ε₂ of the transitions between bands is already over 1 at 0.3 eV, the lowest energy that is looked at, so no onset is given. A clear window, in which it stays under 1 just above the plasmon, is looked for only where the plasmon lies under 5 eV.", "At 633 nm, depending on the polarisation, it reflects 64% across c and 74% along c, a contrast of 9 points by the unrounded values.", "The absorption of a small sphere of it in water has no strong, clear peak between 0.5 and 5 eV, but rises to 48 μm² per μm³ by 5 eV. The sphere's plasmon needs ε₁ near −3.5 and a small ε₂.", "From 1.11 eV to 1.61 eV, ε₁ is negative for one polarisation and positive for another, and that is the widest of several such stretches. But to count as hyperbolic it has to be larger in size than ε₂ in both, and no such range is 0.05 eV wide. Within that stretch it comes nearest at 1.54 eV, where ε is −4.4 + 36i across c and 8.9 + 62i along c."]}, "run_times": {"this_property": ["r²SCAN single point with independent-particle optics (4 atoms, 640 k-points, 320-point k-mesh for the optics, 61 bands, k·p interpolation between the k-points): 20 s on 4 vCPUs (AMD EPYC)."]}}